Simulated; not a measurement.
{"formula": "LaAg3(CN)6·3H2O", "space_group": "P6_3/mcm", "property": "orbital make-up of the electronic states", "method": {"name": "r²SCAN+rVV10, with Löwdin's projections of the states", "program": "our DFT code", "known_error": "In our tests on 61 crystals, our DFT code and VASP agreed within 0.05 eV on a centre and 1 point on a share nine times in ten, but another choice of orbitals often changes a share by 10 to 60% of itself, and typically moves a centre by 0.1 eV, or by 0.3 for an early metal's d and 0.7 for a metal's p."}, "notes": ["Our DFT code projects the states on free atoms' orbitals, made orthogonal by Löwdin's method, and our own script averages over energy, so counts and shares are approximate.", "A shell's centre is the mean energy of the middle 80% of its filled states, over all its element's atoms, and its marks are the means around their 10% and 90% points. Its count includes its share of the bonds, so a formally empty shell has one too.", "What a shell has below the lowest energy that is counted, as in the 2s bands of N, O and F, is left out, so its count can be short.", "Energies are from the valence-band top, and states are counted down to −12 eV. A shell may have gaps between its marks, so its centre is a mean and needn't be a level. Weight in a distant band can pull a mark far out, and the centre too.", "The shares of the highest filled and the lowest empty state are means over any states that are degenerate with them. Those within 0.3 eV can differ, since a flatter band nearby can outweigh that state.", "The d shell of La is wide enough to take in part of the neighbours' states, so its weight in the filled states can be too high.", "The f shell of La is empty in the free atom, so its count is mixed in from other states, and its weight in the filled states depends much on the projection.", "The remaining notes are on the crystal's structure and ground state.", "r²SCAN+rVV10 puts Cu's and Ag's filled d levels too high, so such a compound's gap is typically 0.6 to 1.1 eV too narrow, and can close."], "caution": "Some of these results are doubtful; see the notes after them.", "structure": {"cell": {"a": 6.389, "c": 19.421}, "sites": [["Ag", "6f", 0.5, 0, 0], ["La", "2a", 0, 0, 0.25], ["C", "12k", 0.3563, 0, 0.0939], ["O", "6g", 0.6112, 0, 0.25], ["N", "12k", 0.279, 0, 0.148], ["H", "12k", 0.4797, 0, 0.7098]], "relaxed_in": "r²SCAN+rVV10", "starting_structure": "a measured one from the Crystallography Open Database"}, "values": {"filled_shells": {"Ag 4d": {"electrons_per_atom": 9.7, "centre_eV": -3.19, "lower_mark_eV": -5.1, "upper_mark_eV": -1.9}, "La 5d": {"electrons_per_atom": 1.2, "centre_eV": -4.79, "lower_mark_eV": -6.6, "upper_mark_eV": -3.0}, "La 4f": {"electrons_per_atom": 0.2, "centre_eV": -3.95, "lower_mark_eV": -6.1, "upper_mark_eV": -2.3}, "C 2p": {"electrons_per_atom": 2.5, "centre_eV": -3.65, "lower_mark_eV": -6.5, "upper_mark_eV": -2.2}, "O 2p": {"electrons_per_atom": 4.9, "centre_eV": -4.96, "lower_mark_eV": -8.5, "upper_mark_eV": -2.3}, "N 2p": {"electrons_per_atom": 3.6, "centre_eV": -3.56, "lower_mark_eV": -5.8, "upper_mark_eV": -2.3}, "H 1s": {"electrons_per_atom": 0.4, "centre_eV": -8.03, "lower_mark_eV": -8.6, "upper_mark_eV": -5.3}}, "shares_within_0.3_eV_of_the_valence_band_top_percent": {"Ag 4d": 48, "C 2p": 14, "N 2p": 4, "La 5d": 1, "the rest": 33}, "shares_within_0.3_eV_of_the_conduction_band_bottom_percent": {"N 2p": 27, "C 2p": 26, "Ag 4d": 2, "La 4f": 1, "the rest": 45}, "shares_of_the_highest_filled_state_percent": {"Ag 4d": 49, "C 2p": 15, "N 2p": 4, "the rest": 31}, "shares_of_the_lowest_empty_state_percent": {"N 2p": 28, "C 2p": 25, "the rest": 47}}, "ground_state": {"method": "r²SCAN+rVV10", "program": "our DFT code", "energy_above_hull_meV_per_atom": 321, "magnetic_order": "none"}, "notes_on_the_results": {"notes": ["The rest of the states lies in shells that aren't named, such as most elements' outer s, or in no orbital, as between the atoms. At the conduction-band bottom it is so large that the named shells are a poor description. Most metals' empty p shells aren't projected on, so their neighbours' counts and shares take in part of that weight.", "The remaining notes are on the crystal's structure and ground state.", "Its volume ends 7% smaller than in the measured structure from which it began."]}, "run_times": {"this_property": ["Our DFT code, r²SCAN+rVV10 single point with density of states (50 atoms, 75 k-points, 300-point k-mesh for the density of states): 51 s on 16 vCPUs (AMD EPYC)."]}}